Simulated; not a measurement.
{"formula": "Ba2OsN4", "space_group": "P2_1/m", "property": "orbital make-up of the electronic states", "method": {"name": "r²SCAN, with Löwdin's projections of the states", "program": "our DFT code", "known_error": "In our tests on 61 crystals, our DFT code and VASP agreed within 0.05 eV on a centre and 1 point on a share nine times in ten, but another choice of orbitals often changes a share by 10 to 60% of itself, and typically moves a centre by 0.1 eV, or by 0.3 for an early metal's d and 0.7 for a metal's p."}, "notes": ["Our DFT code projects the states on free atoms' orbitals, made orthogonal by Löwdin's method, and our own script averages over energy, so counts and shares are approximate.", "A shell's centre is the mean energy of the middle 80% of its filled states, over all its element's atoms, and its marks are the means around their 10% and 90% points. Its count includes its share of the bonds, so a formally empty shell has one too.", "What a shell has below the lowest energy that is counted, as in the 2s bands of N, O and F, is left out, so its count can be short.", "Energies are from the valence-band top, and states are counted down to −12 eV, or −17 for Ba 5p. A shell may have gaps between its marks, so its centre is a mean and needn't be a level. Weight in a distant band can pull a mark far out, and the centre too.", "The shares of the highest filled and the lowest empty state are means over any states that are degenerate with them. Those within 0.3 eV can differ, since a flatter band nearby can outweigh that state.", "The rest of the states lies in shells that aren't named, such as most elements' outer s, or in no orbital, as between the atoms. Most metals' empty p shells aren't projected on, so their neighbours' counts and shares take in part of that weight.", "The empty d shell of Ba is projected on for the shares, and not for the counts.", "The d shell of Ba is wide enough to take in part of the neighbours' states, so its weight in the filled states can be too high.", "These states are calculated without spin–orbit coupling, which would split Ba 5p and Os 5d.", "The remaining notes are on the crystal's structure and ground state.", "The gap in r²SCAN is typically 20 to 30% too narrow, by our tests."], "values": {"filled_shells": {"Ba 5p": {"electrons_per_atom": 6.0, "centre_eV": -11.41, "lower_mark_eV": -12.4, "upper_mark_eV": -10.5}, "Os 5d": {"electrons_per_atom": 5.1, "centre_eV": -4.55, "lower_mark_eV": -6.1, "upper_mark_eV": -4.1}, "N 2p": {"electrons_per_atom": 4.2, "centre_eV": -1.83, "lower_mark_eV": -4.6, "upper_mark_eV": -0.2}}, "shares_within_0.3_eV_of_the_valence_band_top_percent": {"N 2p": 92, "Ba 5d": 5, "the rest": 3}, "shares_within_0.3_eV_of_the_conduction_band_bottom_percent": {"N 2p": 38, "Os 5d": 32, "Ba 5d": 23, "the rest": 7}, "shares_of_the_highest_filled_state_percent": {"N 2p": 95, "Ba 5d": 3, "the rest": 2}, "shares_of_the_lowest_empty_state_percent": {"N 2p": 36, "Os 5d": 30, "Ba 5d": 28, "the rest": 6}}, "structure": {"cell": {"a": 6.182, "b": 5.975, "c": 7.963, "beta": 108.39}, "sites": [["Ba", "2e", 0.2055, 0.25, 0.0197], ["Ba", "2e", 0.2918, 0.25, 0.557], ["Os", "2e", 0.7755, 0.25, 0.2169], ["N", "2e", 0.5647, 0.25, 0.3274], ["N", "2e", 0.6412, 0.25, 0.9829], ["N", "4f", 0.0458, 0.5107, 0.7222]], "relaxed_in": "r²SCAN", "starting_structure": "a calculated one from the Alexandria database"}, "ground_state": {"method": "r²SCAN", "program": "our DFT code", "energy_above_hull_meV_per_atom": 28, "magnetic_order": "none"}, "notes_on_the_results": {"notes": ["The highest energy at which Ba 5p holds most of the states is −10.85 eV, and the next band begins 5.85 eV above that.", "The remaining notes are on the crystal's structure and ground state.", "The crystal lies 28 meV per atom above another structure of this formula, one from our own calculations in space group C2/m."]}, "run_times": {"this_property": ["Our DFT code, r²SCAN single point with density of states, 2 runs (14 atoms, 100 k-points, 800-point k-mesh for the density of states): 64 to 86 s each on 16 vCPUs (Intel Xeon).", "Of these, the runs added for the analysis of the shells (methods run: r²SCAN) used 23 vCPU-minutes.", "Of these, the runs added for the analysis of the band edges (methods run: r²SCAN) used 17 vCPU-minutes.", "A calculation may also rest on runs that weren't added for it."]}}